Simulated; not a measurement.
{"formula": "GeH2SI2", "space_group": "Cmc2_1", "property": "Bader charges", "method": {"name": "r²SCAN+rVV10, with Bader's analysis of the density", "program": "our DFT code", "known_error": "In our tests on over 100 crystals, our DFT code's and VASP's mean charges of an element differed by 0.01 e in the median, and by about 0.3 e at most, in perchlorates, where our DFT code's match a calculation with all the electrons."}, "notes": ["A Bader charge is not an oxidation state: in a salt it's usually smaller, and in an alloy it also counts how the atoms share the space.", "Our own script averages the atoms' charges, and gives any maximum of the density on a bond between two like atoms of a non-metal or metalloid to those atoms.", "The values leave out spin–orbit coupling.", "The remaining notes are on the crystal's structure and ground state.", "The gap in r²SCAN+rVV10 is typically 20 to 30% too narrow, by our tests."], "values": {"mean_charges_e": {"Ge": 0.77, "H": 0.07, "S": -0.02, "I": -0.45}, "mean_basin_volumes_Å3": {"Ge": 19.2, "H": 7.0, "S": 25.6, "I": 52.0}}, "structure": {"cell": {"a": 14.515, "b": 5.61, "c": 8.495}, "sites": [["Ge", "4a", 0, 0.002, 0], ["H", "8b", 0.0679, 0.504, 0.3768], ["S", "4a", 0, 0.5269, 0.4852], ["I", "8b", 0.1442, 0.031, 0.2116]], "relaxed_in": "r²SCAN+rVV10", "starting_structure": "a calculated one from the Alexandria database"}, "ground_state": {"method": "r²SCAN+rVV10", "program": "our DFT code", "energy_above_hull_meV_per_atom": 63, "magnetic_order": "none"}, "notes_on_the_results": {"notes": ["The basins leave out 6% of the cell, where the density is under 0.001 electrons per bohr³."]}, "run_times": {"this_property": ["Our DFT code, r²SCAN+rVV10 single point with Bader charges (12 atoms, 120 k-points): 61 s on 4 vCPUs (Intel Xeon)."]}}